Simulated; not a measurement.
{"formula": "CuAl(SO4)2", "space_group": "C2/m", "property": "effective masses", "method": {"name": "r²SCAN without spin–orbit coupling or phonons, as the bare bands' conductivity masses, averaged over each edge's carriers at 300 K", "program": "The DFT code and BoltzTraP2 26.3.1", "known_error": "We have no test on bands as narrow as its holes', whose masses depend strongly on the functional, and whose real carriers often hop as small polarons, while in our tests the electrons' masses of 12 semiconductors were 8% off HSE06's."}, "notes": ["A carrier's mass is the harmonic mean over directions.", "The distance to the next band is the least at one k-point, among the states within 0.1 eV of the edge.", "Values are capped at 50 mₑ. A heavier mass is only rough, and the interpolation's noise can make it far too light.", "Coordinates of k are in the reciprocal axes of the conventional cell.", "The remaining notes are on the crystal's structure and ground state.", "r²SCAN binds monovalent Cu in oxides too weakly against divalent Cu and the metal, by about 0.1 eV for each Cu atom in our test against measurement. So it makes Cu₂O unstable against CuO and Cu, though the real one is stable.", "r²SCAN puts Cu's and Ag's filled d levels too high, so such a compound's gap is typically 0.8 to 1.5 eV too narrow, and can close."], "values": {"electron_mass_mₑ": 0.66, "electron_masses_by_direction_mₑ": {"at 4° from [101]": 0.54, "along b": 0.71, "at 8° from [10−1]": 0.76}, "electron_density_of_states_mass_mₑ": 0.65, "effective_density_of_conduction_states_at_300_K_per_cm3": 1.3e+19, "conduction_bottom_at": "Γ", "distance_to_the_next_conduction_band_eV": 2.2, "hole_mass_mₑ": 18, "hole_masses_by_direction_mₑ": {"along b": 8.8, "at 9° from the normal to the ab plane": 30, "at 9° from a": "over 50"}, "hole_density_of_states_mass_mₑ": 20, "effective_density_of_valence_states_at_300_K_per_cm3": 2.3e+21, "valence_top_at": "near k = (0, 0.56, 0.5)", "distance_to_the_next_valence_band_eV": 0.19}, "structure": {"cell": {"a": 8.053, "b": 5.039, "c": 7.517, "beta": 100.28}, "sites": [["Cu", "2a", 0, 0, 0], ["Al", "2c", 0, 0, 0.5], ["S", "4i", 0.3196, 0, 0.2966], ["O", "4i", 0.2119, 0, 0.4353], ["O", "4i", 0.2252, 0, 0.1123], ["O", "8j", 0.0706, 0.262, 0.6786]], "relaxed_in": "r²SCAN", "starting_structure": "a calculated one, made by putting other elements into a structure from the Materials Project or the Crystallography Open Database and relaxing it with the learned potential PET-OMat"}, "ground_state": {"method": "r²SCAN", "program": "dft", "energy_above_hull_meV_per_atom": 44, "magnetic_order": "none"}, "notes_on_the_results": {"notes": ["Holes, whose edge lies at a point near k = (0, 0.56, 0.5): 8.79 mₑ along b, 29.8 at 9° from the normal to the ab plane and 63 at 9° from a, with a harmonic mean of 18.4. Their density-of-states mass, with all bands and valleys, is 20.1 mₑ. At the edge's own wavevector, the next band lies 0.33 eV lower. Among the states within 0.1 eV of the edge, that vertical distance falls to about 0.19 eV."]}, "run_times": {"this_property": ["r²SCAN single point with band energies, 4 runs (12 atoms, 64 k-points): from 7 s (bands at 111 k-points) to 11 s (bands at 320 k-points) on 16 vCPUs (AMD EPYC), summing to 36 s.", "r²SCAN single point with band energies (12 atoms, 64 k-points, bands at 103 k-points): 18 s on 4 vCPUs (AMD EPYC).", "BoltzTraP2, band interpolation and Boltzmann transport (12 atoms, 5 bands, 287 irreducible k-points): 9 s on 4 vCPUs (Intel Xeon).", "Together these used 11 vCPU-minutes."]}}